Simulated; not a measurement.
{"formula": "Cu2CdSnSe3S", "space_group": "Cm", "property": "Raman spectrum", "method": {"name": "harmonic modes at Γ, from force constants, Born charges and Raman tensors by perturbation theory in r²SCAN, with Placzek's formula for a powder's areas at 532 nm and 300 K, off resonance", "program": "The DFT code, with our own scripts for the modes, their symmetries and their areas", "known_error": "In our tests on 40 insulators, half of 110 measured Raman lines were met within 1.4%, and nine in ten within 7%."}, "notes": ["Strongest means of largest area. Widths aren't calculated, and a narrow line may stand taller.", "Only a few kinds of bond are examined in naming a mode's motion, so it may also stretch others.", "The k-points can move a metal's low modes far: in our tests a denser mesh raised one by half in one metal, and made a large imaginary one real in another.", "The values leave out spin–orbit coupling.", "The remaining notes are on the crystal's structure and ground state.", "r²SCAN puts Cu's and Ag's filled d levels too high, so such a compound's gap is typically 0.6 to 1.1 eV too narrow, and can close."], "caution": "Some of these results are doubtful; see the notes after them.", "structure": {"cell": {"a": 8.172, "b": 8.185, "c": 6.962, "beta": 125.59}, "sites": [["Cu", "4b", 0, 0.2357, 0], ["Cd", "2a", 0.4854, 0, 0.4789], ["Sn", "2a", 0.9977, 0, 0.4849], ["Se", "2a", 0.6104, 0, 0.2018], ["Se", "4b", 0.1355, 0.2452, 0.7686], ["S", "2a", 0.0995, 0, 0.2129]], "relaxed_in": "r²SCAN", "starting_structure": "a calculated one from the Open Quantum Materials Database"}, "values": {"lines_allowed_by_symmetry": 21, "strongest_line_cm-1": null, "strongest_line_percent_of_area": null, "strongest_line_efficiency_1e-9_per_cm_per_sr": null, "total_efficiency_1e-9_per_cm_per_sr": null, "lines": [{"frequency_cm-1": 50, "symmetry": "A′", "area_percent_of_strongest": null, "kinetic_energy_and_motion": "Cd 33%, Cu 31%, Se 28%"}, {"frequency_cm-1": 51, "symmetry": "A″", "area_percent_of_strongest": null, "kinetic_energy_and_motion": "Cu 39%, Cd 30%, Se 25%"}, {"frequency_cm-1": 64, "symmetry": "A″", "area_percent_of_strongest": null, "kinetic_energy_and_motion": "Cu 78%"}, {"frequency_cm-1": 67, "symmetry": "A′", "area_percent_of_strongest": null, "kinetic_energy_and_motion": "Cd 51%, Sn 28%, Se 18%"}, {"frequency_cm-1": 80, "symmetry": "A″", "area_percent_of_strongest": null, "kinetic_energy_and_motion": "Cu 34%, Se 29%, Sn 29%"}, {"frequency_cm-1": 83, "symmetry": "A′", "area_percent_of_strongest": null, "kinetic_energy_and_motion": "Sn 33%, Cu 31%, Se 16%"}, {"frequency_cm-1": 126, "symmetry": "A′", "area_percent_of_strongest": null, "kinetic_energy_and_motion": "Cu 78%; stretches Cu–Se"}, {"frequency_cm-1": 134, "symmetry": "A″", "area_percent_of_strongest": null, "kinetic_energy_and_motion": "Cu 63%, Cd 24%; stretches Cu–Se"}, {"frequency_cm-1": 145, "symmetry": "A′", "area_percent_of_strongest": null, "kinetic_energy_and_motion": "Cu 63%, Cd 18%"}, {"frequency_cm-1": 166, "symmetry": "A″", "area_percent_of_strongest": null, "kinetic_energy_and_motion": "Se 67%, Cu 29%; stretches Cu–Se"}, {"frequency_cm-1": 166, "symmetry": "A′", "area_percent_of_strongest": null, "kinetic_energy_and_motion": "Se 59%, Cu 33%; stretches Cu–Se"}, {"frequency_cm-1": 173, "symmetry": "A″", "area_percent_of_strongest": null, "kinetic_energy_and_motion": "Se 83%; stretches Cu–Se"}, {"frequency_cm-1": 177, "symmetry": "A′", "area_percent_of_strongest": null, "kinetic_energy_and_motion": "Se 77%, Cu 18%; stretches Cu–Se"}, {"frequency_cm-1": 179, "symmetry": "A″", "area_percent_of_strongest": null, "kinetic_energy_and_motion": "Se 74%; stretches Cu–Se"}, {"frequency_cm-1": 185, "symmetry": "A′", "area_percent_of_strongest": null, "kinetic_energy_and_motion": "Se 67%, Cd 26%"}, {"frequency_cm-1": 194, "symmetry": "A′", "area_percent_of_strongest": null, "kinetic_energy_and_motion": "Se 83%"}, {"frequency_cm-1": 220, "symmetry": "A″", "area_percent_of_strongest": null, "kinetic_energy_and_motion": "Se 60%, Sn 39%"}, {"frequency_cm-1": 226, "symmetry": "A′", "area_percent_of_strongest": null, "kinetic_energy_and_motion": "Se 54%, Sn 43%"}, {"frequency_cm-1": 264, "symmetry": "A′", "area_percent_of_strongest": null, "kinetic_energy_and_motion": "S 87%"}, {"frequency_cm-1": 271, "symmetry": "A″", "area_percent_of_strongest": null, "kinetic_energy_and_motion": "S 84%; stretches Cu–S"}, {"frequency_cm-1": 309, "symmetry": "A′", "area_percent_of_strongest": null, "kinetic_energy_and_motion": "S 84%"}], "optical_modes_by_where_symmetry_allows_them": {"Raman and infrared": "12A′ + 9A″"}, "mean_electronic_permittivity": null}, "ground_state": {"method": "r²SCAN", "program": "dft", "energy_above_hull_meV_per_atom": 13, "magnetic_order": "none"}, "notes_on_the_results": {"notes": ["In r²SCAN the crystal has almost no gap, so any laser would be in resonance.", "In r²SCAN the gap is only 0.07 eV, under our limit of 0.1 eV, below which the response to a field may not be converged.", "In r²SCAN the least direct gap is only 0.07 eV, under our limit of 0.7 eV, below which a response of third order depends strongly on the gap, and may not be converged. So the lines' areas, the permittivity and any longitudinal frequency are unsettled, and nothing that rests on them counts as a value.", "By the unsettled areas, the line of largest area, at 194 cm⁻¹ and of symmetry A′, has an efficiency of 779250 × 10⁻⁹ per cm and steradian, and 35% of the area of all the transverse lines. Together, they have 2226404 × 10⁻⁹ per cm and steradian.", "In the vibration at 194 cm⁻¹, with the largest move of an atom taken as 0.1 Å, the first-order changes of length include +0.02 Å for Cu–S (2.28 Å long), +0.02 to +0.04 Å for Cu–Se (2.43 to 2.45 Å long), +0.02 Å for Cd–S (2.56 Å long), −0.12 to −0.09 Å for Sn–Se (2.57 to 2.58 Å long) and −0.01 to +0.03 Å for Cd–Se (2.65 to 2.66 Å long).", "For the three strongest lines by the unsettled areas, the sites with at least 15% of the kinetic energy are: Se2 (46%) and Se1 (37%) in the A′ line at 194 cm⁻¹; Cd (33%), Cu (31%) and Se2 (20%) in the A′ line at 50 cm⁻¹; Cu (63%) and Cd (18%) in the A′ line at 145 cm⁻¹. An element's sites are numbered in the structure's order.", "With a least direct gap of only 0.07 eV in r²SCAN, the Raman strengths are rough, and in our test a gap of 1.2 eV gave ZnO the wrong strongest line. They grow fast as a gap narrows, so any error in the gap shows in them, and a laser of 2.33 eV that is near the real gap, or above it, gives other strengths, by resonance.", "Polar modes are given at their transverse frequencies, with only the Raman area that is scattered within about 15 cm⁻¹ of those. Their longitudinal and oblique waves scatter at other frequencies, up to 317 cm⁻¹, and are left out of the lines, the total and the shares.", "A separate calculation of its harmonic spectrum, by frozen waves, found no imaginary mode at its own wavevectors."]}, "run_times": {"this_property": ["r²SCAN DFPT Γ-point phonons with their ground state (8 atoms, 432 k-points): 44 min on 16 vCPUs (AMD EPYC).", "r²SCAN DFPT Γ-point phonons, permittivity and Born charges with their ground state (8 atoms, 200 k-points, 7×7×7 k-mesh for the density and further k-points of its own for the field's response): 2.7 min on 16 vCPUs (AMD EPYC).", "r²SCAN DFPT Raman tensors and χ⁽²⁾ with their ground state (8 atoms, 4×4×4 k-mesh, 567-point k-mesh for the density and further k-points of its own for the field's response): 35 min on 16 vCPUs (AMD EPYC).", "Together these used 22 vCPU-hours."]}}